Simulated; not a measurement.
{"formula": "Mo3Cr2MnB4", "space_group": "Amm2", "property": "plasma frequency and Fermi velocity", "method": {"name": "r²SCAN", "program": "The DFT code and BoltzTraP2 26.3.1", "known_error": "In our tests on 28 metals, its plasma frequencies missed the measured ones by 13% in the median and were mostly too high, most of all in the magnets Fe and FeSn, at 1.7 and 2.6 times the measured."}, "notes": ["BoltzTraP2 interpolated the bands from 451 irreducible k-points. The sums over the Fermi surface are at 300 K, without spin–orbit coupling. The plasma frequency is Drude's, unscreened. All electrons are taken to have one mean free path λ, which isn't calculated. Correlations that make electrons heavier are left out.", "These are the figures of the magnetic order that is given, and can change much with that order.", "The remaining notes are on the crystal's structure and ground state.", "r²SCAN puts the magnetic metals Cr, Fe and Co too low in energy beside many of their compounds, so one that has been made can seem unstable, most of all where that element is among its competing phases.", "r²SCAN can give a metal moments that are too large, or that the real one lacks, and can choose the wrong order."], "structure": {"cell": {"a": 3.097, "b": 8.17, "c": 8.089}, "sites": [["Mo", "2a", 0, 0, 0], ["Mo", "4d", 0, 0.1778, 0.3254], ["Cr", "4e", 0.5, 0.2487, 0.5749], ["Mn", "2a", 0, 0, 0.6487], ["B", "2b", 0.5, 0, 0.2115], ["B", "2b", 0.5, 0, 0.4461], ["B", "4e", 0.5, 0.1124, 0.8188]], "relaxed_in": "r²SCAN", "starting_structure": "a calculated one, made by putting other elements into a structure from the Materials Project or the Crystallography Open Database and relaxing it with the learned potential PET-OMat"}, "values": {"plasma_frequency_eV": 2.2, "rms_fermi_velocity_1e5_m_per_s": 2.04, "resistivity_times_mean_free_path_1e-16_ohm_m2": 23.1, "lowest_plasma_frequency_eV": 1.9, "highest_plasma_frequency_eV": 2.43, "resistivity_times_mean_free_path_along_best_axis_1e-16_ohm_m2": 19.1, "resistivity_times_mean_free_path_along_worst_axis_1e-16_ohm_m2": 29.3}, "ground_state": {"method": "r²SCAN", "program": "dft", "energy_above_hull_meV_per_atom": 59, "magnetic_order": "antiferromagnetic"}, "notes_on_the_results": {"notes": ["The plasma frequency is 2.43 eV along a, 2.23 along c and 1.90 along b, with a root mean square of 2.20. On their own k-mesh, these sums have 0.45 states per eV and atom at the Fermi level.", "The resistivity times λ is 19.1 × 10⁻¹⁶ Ω m² along a, 23.2 along c and 29.3 along b, with a harmonic mean of 23.1."]}, "run_times": {"this_property": ["r²SCAN single point with band energies, 5 runs (20 atoms, 396 k-points, spin-polarised): from 39 s (bands at 78 k-points) to 97 s (bands at 320 k-points) on 16 vCPUs (AMD EPYC), summing to 6.4 min.", "BoltzTraP2, band interpolation and Boltzmann transport, 3 runs (20 atoms, 20 bands): from 5 s (78 irreducible k-points) to 7 s (451 irreducible k-points) on 4 vCPUs (AMD EPYC), summing to 18 s.", "Together these used 1.7 vCPU-hours."]}}